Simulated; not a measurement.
{"formula": "BiB3O6", "space_group": "P2_1/c", "property": "doping limits", "method": {"name": "r²SCAN supercells of the charged native defects, at one k-point, corrected for their size, and set against HSE06's band edges", "program": "VASP 6.6.1, with our DFT code for the band edges and the permittivity, and pydefect 0.10.1 for the correction", "known_error": "Where two crystals' limits differed by 0.75 eV or more, the one with the lower value had reached the higher measured carrier density in 26 of 26 p-type pairs, mostly against three oxides, and 36 of 47 n-type ones, and in wide gaps the limits can be too hopeful by 0.7 eV or more."}, "notes": ["The limits are from vacancies of Bi, B and O; interstitial Bi, B and O; the antisites O on B, O on Bi, B on O and Bi on O. Of the sites of O, only three were calculated. Net charges are in brackets, with any spin. With its electrons paired, each is taken at its usual charges, or, if it has none, at growing charges of both signs, up to one that is too great for it, and beyond 4 only as far as its ions' full charges lead. Unpaired electrons are tried where one of those states has a level for them. A listed state needn't be the defect's stable one anywhere in the gap, and at a high charge may include carriers that the host traps beside it. The supercell has 120 atoms, and its images lie 8.5 Å apart. There, at one mean-value k-point, away from Γ, VASP relaxed 142 defect structures with PBEsol, and then, with r²SCAN, each defect's best at each charge that it held. A relaxation stops, often at its first step in the second functional, once it is predicted to gain under 4 meV more in the first or 8 meV in the second, and that gain is counted. One that runs out of steps may have up to 50 meV left. The size correction (after Kumagai and Oba) uses a static permittivity of 11 to 26 by axis.", "A limit is the Fermi level at which the first of these native defects costs nothing, and says nothing of whether a dopant dissolves or is shallow.", "The remaining notes are on the crystal's structure and ground state.", "With spin–orbit coupling a gap in r²SCAN is usually too narrow, so it needn't be nearer the real one than the gap without."], "caution": "Some of these results are doubtful; see the notes after them.", "structure": {"cell": {"a": 4.263, "b": 11.713, "c": 7.278, "beta": 91.02}, "sites": [["Bi", "4e", 0.1609, 0.1149, 0.3695], ["B", "4e", 0.2, 0.0926, 0.8687], ["B", "4e", 0.3105, 0.6253, 0.4348], ["B", "4e", 0.319, 0.6614, 0.7941], ["O", "4e", 0.1481, 0.6266, 0.6173], ["O", "4e", 0.1929, 0.5296, 0.3215], ["O", "4e", 0.2117, 0.7223, 0.3246], ["O", "4e", 0.2288, 0.5795, 0.9389], ["O", "4e", 0.3441, 0.1581, 0.7258], ["O", "4e", 0.3559, 0.1162, 0.0411]], "relaxed_in": "r²SCAN", "starting_structure": "a calculated one from the Materials Project"}, "values": {"host_band_gap_eV": 4.93, "p_type_limit_above_valence_band_eV": null, "n_type_limit_below_conduction_band_eV": 1.11, "growth_for_these_limits": "the best for each doping"}, "ground_state": {"method": "r²SCAN", "program": "our DFT code", "energy_above_hull_meV_per_atom": 0, "magnetic_order": "none"}, "notes_on_the_results": {"notes": ["Aligned by the mean electrostatic potential, HSE06's valence-band top lies 0.72 eV below r²SCAN's, and its conduction-band bottom 0.23 eV above r²SCAN's, whose gap is 3.98 eV with the supercell's settings. These values leave out spin–orbit coupling, which narrows the ground state's gap by 0.54 eV. The chemical potentials are bounded by the crystal's competing phases, calculated in our DFT code with r²SCAN at 0 K, and by O₂ at 1000 K and 1 bar, with free energies from CODATA and the NIST-JANAF tables. Any lower form of its own formula is ignored.", "p-type limit: not settled, since the atoms didn't settle around one form of interstitial B (3+), which might pin first. The structures that did settle put it at 1.33 eV or more, counted from the valence-band top into the gap. With the Fermi level at that value, the O vacancy (2+) costs nothing. This is with chemical potentials, counted from the elements at 0 K, of −2.30 eV for Bi, −4.71 eV for B and −1.10 eV for O, in equilibrium with O₂ gas at 1000 K and 1 bar and solid B₂O₃ from the Materials Project.", "In that growth, with the Fermi level at the valence-band top, the formation energies, in the order in which the donors would pin it, are −2.66 eV for the O vacancy (2+), −4.79 eV for B on O (5+), −2.07 eV for interstitial B (3+), −2.85 eV for Bi on O (5+), −0.75 eV for Bi on O (4+, spin 1/2), −0.74 eV for B on O (4+, spin 1/2), −0.05 eV for interstitial Bi (5+), 0.05 eV for interstitial Bi (4+, spin 1/2), 0.58 eV for interstitial Bi (3+), 1.04 eV for Bi on O (3+), 1.26 eV for B on O (3+), 1.21 eV for interstitial B (2+, spin 1/2), 1.14 eV for the O vacancy (+, spin 1/2), 2.74 eV for interstitial Bi (2+, spin 1/2), 3.97 eV for Bi on O (2+, spin 1/2), 5.02 eV for B on O (2+, spin 1/2), 5.54 eV for O on B (2+, spin 1/2), 6.54 eV for O on Bi (2+, spin 1/2), 6.02 eV for O on Bi (+), 6.07 eV for O on B (+, spin 1), 6.89 eV for Bi on O (+) and 8.36 eV for B on O (+). Where a defect costs more at a greater charge, by these energies it never takes that charge with the Fermi level in the gap. For O on B (3+) there is only a rough estimate from PBEsol, by which it would pin the Fermi level later. Around the O vacancy (2+), its 2 nearest B (at first 1.47 Å away) move about 0.4 Å outwards.", "n-type limit: 1.11 eV, counted from the conduction-band bottom into the gap. With the Fermi level there, the Bi vacancy (3−) costs nothing. This is in the growth that favours n-type doping most, with chemical potentials, counted from the elements at 0 K, of 0.00 eV for Bi, −2.41 eV for B and −2.64 eV for O, in equilibrium with elemental Bi and solid B₂O₃ from the Materials Project.", "In that growth, with the Fermi level at the conduction-band bottom, the formation energies, in the order in which the acceptors would pin it, are −3.33 eV for the Bi vacancy (3−), −2.37 eV for the B vacancy (3−), 0.17 eV for the Bi vacancy (2−, spin 1/2), 0.44 eV for interstitial O (2−), 1.03 eV for the B vacancy (2−, spin 1/2), 2.23 eV for O on Bi (3−), 2.54 eV for O on B (3−), 3.33 eV for B on O (3−), 3.37 eV for O on Bi (2−, spin 1/2), 4.43 eV for B on O (2−, spin 1/2), 5.09 eV for O on B (2−, spin 1/2), 2.72 eV for interstitial O (−, spin 1/2), 5.68 eV for Bi on O (−), 5.94 eV for B on O (−), 6.68 eV for O on Bi (−) and 7.07 eV for O on B (−). For O on B (5−) and O on Bi (5−) there is only a rough estimate from PBEsol, by which each would pin the Fermi level later. Around the Bi vacancy (3−), its 5 nearest O (at first 2.23 to 2.54 Å away) move by up to 0.4 Å outwards.", "HSE06 often falls short in a gap this wide. DD-RSH-CAM, a hybrid whose exact exchange follows the crystal's screening in r²SCAN, puts the band edges 6.1 eV apart, by our DFT code and without spin–orbit coupling. In oxides that is often 0.5 eV or more too wide. With its edges in place of HSE06's, the same defects would give an n-type limit of 1.43 eV. In our tests on four oxides and nitrides, published n-type limits lay within about 0.2 eV of DD-RSH-CAM's, and three p-type ones between the two hybrids'.", "O on Bi (3+) is left out, since it doesn't hold that charge here, and takes electrons from the valence band or from distant atoms. Bi on O (3−) and Bi on O (2−) are left out, since each doesn't hold that charge here, and gives electrons to the conduction band or to distant atoms. Whether a defect holds a charge was tested only in PBEsol or r²SCAN, so a state that is left out might be held with the Fermi level between r²SCAN's band edge and HSE06's. One of the runs for O on Bi (+) gave no usable energy, so a cheaper form may have been missed. A hole or an electron in a wide orbital that is made of a band's own states is taken to move with that band's edge from r²SCAN to HSE06. The formation energies above include that change, which is 1.44 eV for O on Bi (2+, spin 1/2).", "Another form of this crystal is 4 meV per atom lower, so this one may be unstable to a distortion that this supercell can't hold.", "The remaining notes are on the crystal's structure and ground state.", "Without spin–orbit coupling, a wide gap in r²SCAN of an oxide of Bi is typically within about 10% of the measured edge of absorption."]}, "run_times": {"this_property": ["Our DFT code, r²SCAN single point (40 atoms, 24 k-points): 19 s on 4 vCPUs (AMD EPYC).", "Our DFT code, HSE06 single point with band energies (40 atoms, 20 k-points, bands at 4 k-points): 2.9 min on 16 vCPUs (AMD EPYC).", "Our DFT code, r²SCAN single point with band energies (40 atoms, 56 k-points, bands at 4 k-points): 15 s on 16 vCPUs (AMD EPYC).", "Our DFT code, r²SCAN DFPT Γ-point phonons, permittivity and Born charges with their ground state (40 atoms, 24 k-points, further k-points of its own for the field's response): 87 s on 16 vCPUs (AMD EPYC).", "pydefect, finite-size charge corrections, 182 runs: 2 to 4 s each on 4 vCPUs, summing to 7.8 min.", "Our DFT code, r²SCAN DFPT permittivity and Born charges with their ground state (40 atoms, 24 k-points, further k-points of its own for the field's response): 27 s on 16 vCPUs (AMD EPYC).", "Our DFT code, RPA@r²SCAN dielectric matrix at one q-point with its ground state (40 atoms, 2 k-points, 1,516 empty bands, 150 eV screening cutoff): 54 s on 16 vCPUs (AMD EPYC).", "Our DFT code, DD-RSH-CAM single point (40 atoms, 20 k-points): 2.1 min on 16 vCPUs (AMD EPYC).", "Our DFT code, DD-RSH-CAM's screened stand-in single point with band energies (40 atoms, 20 k-points, bands at 4 k-points): 3.9 min on 16 vCPUs (AMD EPYC).", "Its runs, timed or not, include those on the perfect crystal, and any on an element, but not those behind its hull of competing phases."]}}